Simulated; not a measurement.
{"formula": "Ba7In3N2", "space_group": "Cmmm", "property": "magnetic moments under pressure", "method": {"name": "r²SCAN, from cells of slightly less and more volume with the shape and atoms relaxed, at 0 K", "program": "dft", "known_error": "In our tests of r²SCAN on three strongly magnetic metals, the net moment's fall with pressure was within 12% of the measured one in two of them, but three times too small in YFe₂, and in 29 crystals whose d ln m/d ln V was 1 or more, another meta-GGA found no magnetic order in half, and typically differed by a factor of two in the rest."}, "notes": ["The remaining notes are on the crystal's structure and ground state.", "r²SCAN can give a metal moments that are too large, or that the real one lacks, and can choose the wrong order."], "caution": "Some of these results are doubtful; see the notes after them.", "structure": {"cell": {"a": 5.371, "b": 27.588, "c": 5.674}, "sites": [["Ba", "2a", 0, 0, 0], ["Ba", "4i", 0, 0.1996, 0], ["Ba", "4i", 0, 0.4039, 0], ["Ba", "4j", 0, 0.1082, 0.5], ["In", "2c", 0.5, 0, 0.5], ["In", "4j", 0, 0.2868, 0.5], ["N", "4i", 0, 0.1097, 0]], "relaxed_in": "r²SCAN", "starting_structure": "a calculated one from the Alexandria database"}, "values": {"log_moment_slope_with_log_volume": -0.06, "hydrostatic_bulk_modulus_GPa": 28.0}, "ground_state": {"method": "r²SCAN", "program": "dft", "energy_above_hull_meV_per_atom": 35, "magnetic_order": "antiferromagnetic"}, "notes_on_the_results": {"notes": ["With 2% less and more volume (steps of 0.02 in ln V), and the shape and atoms relaxed, in the same magnetic order, the pressure changes by +0.58 and −0.54 GPa, which is a bulk modulus of 28.0 GPa. Each 1% of volume changes a by 0.29%, b by 0.44% and c by 0.26%.", "The integral of the spin density's size, which is 0.18 μB per atom, changes by −0.02% when squeezed and by −0.25% when stretched, so d ln m/d ln V is −0.06.", "Its elastic constants didn't settle whether the structure is mechanically stable, and these results are for it with its symmetry kept.", "The remaining notes are on the crystal's structure and ground state.", "In its magnetic order, a distortion strains the crystal by up to 0.5% and shifts atoms by up to 0.06 Å, which is averaged out in the structure that is given."]}, "run_times": {"this_property": ["r²SCAN relaxation in a fixed cell, 7 runs (24 atoms, 120 k-points, spin-polarised): from 2.4 min to 5.1 min (both of those: 4 steps) on 16 vCPUs, summing to 25 min."]}}